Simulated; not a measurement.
{"series": "added Cl, on bare Ni(111)", "what_changes": "the coverage", "about": "These values are gathered from the members' own records, and the series may have further members that aren't given here. A pair of members is compared in the methods that have both. The methods disagree on it if two put it in opposite orders, each by more than any stated margin, and it's otherwise too close to tell if one is within that margin. Signs are counted likewise. A percentage is null where the mean size is within the margin. Agreement between methods doesn't show that they're right.", "quantities": [{"quantity": "the mean energy of 1/2 Cl₂(g) → Cl(surface), in eV", "methods_and_checks": ["r²SCAN+rVV10, on the lowest structures that a search on learned potentials and DFT's relaxations found. A mean or a change counts from the starting surface. The cell keeps the untreated lattice, so a modified layer can be strained. Energies have no zero-point, thermal or spin–orbit terms, and none is a barrier. Against measurements, r²SCAN+rVV10 overbound atoms on metals by a mean 12% of their bonds (28% for halogens), where RPBE erred by 5%, and its shifts of levels were off by 38%. Both missed our marks."], "members": [{"member": "1.6 per nm², or 1/12 for each (1×1) cell of the unreconstructed face", "note": "The added atoms lie on the surface, and break none of its back bonds.", "r²SCAN+rVV10": -2.56, "RPBE": -1.7, "rev-vdW-DF2": -2.19}, {"member": "4.8 per nm², or 1/4 for each (1×1) cell of the unreconstructed face", "note": "The added atoms lie on the surface, and break none of its back bonds. Its own record lists a doubt.", "r²SCAN+rVV10": -2.58, "RPBE": -1.7, "rev-vdW-DF2": -2.19}, {"member": "6.4 per nm², or 1/3 for each (1×1) cell of the unreconstructed face", "note": "The added atoms lie on the surface, and break none of its back bonds. Its own record lists a doubt.", "r²SCAN+rVV10": -2.56, "RPBE": -1.67, "rev-vdW-DF2": -2.18}, {"member": "9.6 per nm², or 1/2 for each (1×1) cell of the unreconstructed face", "note": "The added atoms lie on the surface, and break none of its back bonds. Its own record lists a doubt.", "r²SCAN+rVV10": -2.03, "RPBE": -1.06, "rev-vdW-DF2": -1.64}, {"member": "14.4 per nm², or 3/4 for each (1×1) cell of the unreconstructed face", "note": "Back bonds broken in the cell: 16. Added atoms that lie beneath a neighbour: 5. Atoms other than H, N, O, S and halogens that lie over 1.2 Å from the starting places that they best match: 2 Ni (up to 3.1 Å; 2 lifted by over 1.5 Å, and at most 3.1). Its own record lists a doubt.", "r²SCAN+rVV10": -1.72, "RPBE": -0.85, "rev-vdW-DF2": -1.33}, {"member": "19.2 per nm², or 1 for each (1×1) cell of the unreconstructed face", "note": "Back bonds broken in the cell: 31. Added atoms that lie beneath a neighbour: 4. Atoms other than H, N, O, S and halogens that lie over 1.2 Å from the starting places that they best match: 4 Ni (up to 6.1 Å; 4 lifted by over 1.5 Å, and at most 5.8). New bonds among the surface's own atoms: 1 Ni–Ni. Its own record lists a doubt.", "r²SCAN+rVV10": -1.64, "RPBE": -0.9, "rev-vdW-DF2": -1.21}], "agreement": {"margin": 0.03, "RPBE against r²SCAN+rVV10": {"on_each_member's_sign": {"agree": 6, "disagree": 0}, "on_each_pair's_order": {"agree": 11, "disagree": 1, "too_close_to_tell": 3}, "mean_difference": 0.868, "mean_absolute_difference_as_percent_of_the_mean_size": 39.8, "mean_absolute_difference_in_changes_between_members_as_percent_of_their_mean_size": 16.1}, "rev-vdW-DF2 against r²SCAN+rVV10": {"on_each_member's_sign": {"agree": 6, "disagree": 0}, "on_each_pair's_order": {"agree": 12, "disagree": 0, "too_close_to_tell": 3}, "mean_difference": 0.392, "mean_absolute_difference_as_percent_of_the_mean_size": 18.0, "mean_absolute_difference_in_changes_between_members_as_percent_of_their_mean_size": 4.3}}}, {"quantity": "the change of the work function, in eV", "methods_and_checks": [{"for": ["1.6 per nm², or 1/12 for each (1×1) cell of the unreconstructed face", "4.8 per nm², or 1/4 for each (1×1) cell of the unreconstructed face", "6.4 per nm², or 1/3 for each (1×1) cell of the unreconstructed face", "9.6 per nm², or 1/2 for each (1×1) cell of the unreconstructed face"], "about": "r²SCAN+rVV10, on the lowest structures that a search on learned potentials and DFT's relaxations found. A mean or a change counts from the starting surface. The cell keeps the untreated lattice, so a modified layer can be strained. Energies have no zero-point, thermal or spin–orbit terms, and none is a barrier. Against measurements, r²SCAN+rVV10 overbound atoms on metals by a mean 12% of their bonds (28% for halogens), where RPBE erred by 5%, and its shifts of levels were off by 38%. Both missed our marks."}, {"for": ["14.4 per nm², or 3/4 for each (1×1) cell of the unreconstructed face", "19.2 per nm², or 1 for each (1×1) cell of the unreconstructed face"], "about": "r²SCAN+rVV10, on the lowest structures that a search on learned potentials and DFT's relaxations found. A mean or a change counts from the starting surface. The cell keeps the untreated lattice, so a modified layer can be strained. Energies have no zero-point, thermal or spin–orbit terms, and none is a barrier. Against measurements, r²SCAN+rVV10 overbound atoms on metals by a mean 12% of their bonds (28% for halogens), where RPBE erred by 5%, and its shifts of levels were off by 38%. Both missed our marks. A rebuilt layer's shift of levels depends on the structure that its search ended in, which all the methods share. In 76 such layers a second search moved it by a mean 22% (0.24 eV) in r²SCAN+rVV10, and by up to 2 eV, with a change of sign. It moved 78 plain overlayers' shifts by a mean 4%, and seven of those by 0.05 to 0.5 eV."}], "members": [{"member": "1.6 per nm², or 1/12 for each (1×1) cell of the unreconstructed face", "r²SCAN+rVV10": 0.03, "RPBE": -0.02, "rev-vdW-DF2": -0.05}, {"member": "4.8 per nm², or 1/4 for each (1×1) cell of the unreconstructed face", "note": "Its own record lists a doubt.", "r²SCAN+rVV10": 0.21, "RPBE": 0.01, "rev-vdW-DF2": -0.08}, {"member": "6.4 per nm², or 1/3 for each (1×1) cell of the unreconstructed face", "note": "Its own record lists a doubt.", "r²SCAN+rVV10": 0.32, "RPBE": 0.1, "rev-vdW-DF2": 0.0}, {"member": "9.6 per nm², or 1/2 for each (1×1) cell of the unreconstructed face", "note": "Its own record lists a doubt.", "r²SCAN+rVV10": 0.52, "RPBE": 0.31, "rev-vdW-DF2": 0.23}, {"member": "14.4 per nm², or 3/4 for each (1×1) cell of the unreconstructed face", "note": "Its own record lists a doubt.", "r²SCAN+rVV10": 1.03, "RPBE": 1.02, "rev-vdW-DF2": 0.88}, {"member": "19.2 per nm², or 1 for each (1×1) cell of the unreconstructed face", "note": "Its own record lists a doubt.", "r²SCAN+rVV10": 0.87, "RPBE": 1.02, "rev-vdW-DF2": 0.93}], "agreement": {"margin": 0.03, "RPBE against r²SCAN+rVV10": {"on_each_member's_sign": {"agree": 4, "disagree": 0, "too_close_to_tell": 2}, "on_each_pair's_order": {"agree": 13, "disagree": 0, "too_close_to_tell": 2}, "mean_difference": -0.09, "mean_absolute_difference_as_percent_of_the_mean_size": 28.2, "mean_absolute_difference_in_changes_between_members_as_percent_of_their_mean_size": 36.2}, "rev-vdW-DF2 against r²SCAN+rVV10": {"on_each_member's_sign": {"agree": 3, "disagree": 1, "too_close_to_tell": 2}, "on_each_pair's_order": {"agree": 13, "disagree": 1, "too_close_to_tell": 1}, "mean_difference": -0.178, "mean_absolute_difference_as_percent_of_the_mean_size": 39.9, "mean_absolute_difference_in_changes_between_members_as_percent_of_their_mean_size": 37.2}}}, {"quantity": "the energy to take off Ni(g), in eV", "methods_and_checks": ["r²SCAN+rVV10. Each value is one local removal from the lowest structure that a search found, with ligands from within 5 Å. What stays behind was only relaxed, so a value is an upper bound, and can jump by several eV between members with the atom that was within reach and how well its hole heals. All the methods share those structures, so their agreement doesn't make such a jump a trend in etching. None has been checked against a measurement. The cell keeps the untreated lattice, so a modified layer can be strained. Energies have no zero-point, thermal or spin–orbit terms, and none is a barrier."], "members": [{"member": "1.6 per nm², or 1/12 for each (1×1) cell of the unreconstructed face", "note": "Bonds cut: 9 Ni–Ni and 1 Ni–Cl. Its own record lists a doubt.", "r²SCAN+rVV10": 5.98, "RPBE": 4.94, "rev-vdW-DF2": 5.8}, {"member": "4.8 per nm², or 1/4 for each (1×1) cell of the unreconstructed face", "note": "Bonds cut: 9 Ni–Ni and 1 Ni–Cl. Its own record lists a doubt.", "r²SCAN+rVV10": 5.94, "RPBE": 4.78, "rev-vdW-DF2": 5.68}, {"member": "6.4 per nm², or 1/3 for each (1×1) cell of the unreconstructed face", "note": "Bonds cut: 9 Ni–Ni and 1 Ni–Cl. Its own record lists a doubt.", "r²SCAN+rVV10": 5.71, "RPBE": 4.59, "rev-vdW-DF2": 5.5}, {"member": "9.6 per nm², or 1/2 for each (1×1) cell of the unreconstructed face", "note": "Bonds cut: 9 Ni–Ni and 1 Ni–Cl. Its own record lists a doubt.", "r²SCAN+rVV10": 5.12, "RPBE": 4.14, "rev-vdW-DF2": 5.02}, {"member": "14.4 per nm², or 3/4 for each (1×1) cell of the unreconstructed face", "note": "Bonds cut: 7 Ni–Ni and 2 Ni–Cl. Its own record lists a doubt.", "r²SCAN+rVV10": 5.1, "RPBE": 4.21, "rev-vdW-DF2": 5.15}], "agreement": {"margin": 0.03, "all methods": {"on_each_member's_sign": {"agree": 5, "disagree": 0}, "on_each_pair's_order": {"agree": 9, "disagree": 0, "too_close_to_tell": 1}}, "RPBE against r²SCAN+rVV10": {"on_each_member's_sign": {"agree": 5, "disagree": 0}, "on_each_pair's_order": {"agree": 9, "disagree": 0, "too_close_to_tell": 1}, "mean_difference": -1.04, "mean_absolute_difference_as_percent_of_the_mean_size": 18.6, "mean_absolute_difference_in_changes_between_members_as_percent_of_their_mean_size": 26.4}, "rev-vdW-DF2 against r²SCAN+rVV10": {"on_each_member's_sign": {"agree": 5, "disagree": 0}, "on_each_pair's_order": {"agree": 9, "disagree": 0, "too_close_to_tell": 1}, "mean_difference": -0.14, "mean_absolute_difference_as_percent_of_the_mean_size": 2.9, "mean_absolute_difference_in_changes_between_members_as_percent_of_their_mean_size": 28.3}}}, {"quantity": "the energy to take off NiCl₂(g), in eV", "methods_and_checks": ["r²SCAN+rVV10. Each value is one local removal from the lowest structure that a search found, with ligands from within 5 Å. What stays behind was only relaxed, so a value is an upper bound, and can jump by several eV between members with the atom that was within reach and how well its hole heals. All the methods share those structures, so their agreement doesn't make such a jump a trend in etching. None has been checked against a measurement. The cell keeps the untreated lattice, so a modified layer can be strained. Energies have no zero-point, thermal or spin–orbit terms, and none is a barrier."], "members": [{"member": "4.8 per nm², or 1/4 for each (1×1) cell of the unreconstructed face", "note": "Bonds cut: 9 Ni–Ni and 6 Ni–Cl. It had none of its 2 ligands, and took 2 from other atoms. Its own record lists a doubt.", "r²SCAN+rVV10": 5.44, "RPBE": 3.34, "rev-vdW-DF2": 4.97}, {"member": "6.4 per nm², or 1/3 for each (1×1) cell of the unreconstructed face", "note": "Bonds cut: 9 Ni–Ni and 5 Ni–Cl. It had 1 of its 2 ligands, and took 1 from other atoms. Its own record lists a doubt.", "r²SCAN+rVV10": 5.5, "RPBE": 3.31, "rev-vdW-DF2": 5.06}, {"member": "9.6 per nm², or 1/2 for each (1×1) cell of the unreconstructed face", "note": "Bonds cut: 9 Ni–Ni and 7 Ni–Cl. It had 1 of its 2 ligands, but by the net change it left 1 of those behind, and took 2 from other atoms. Its own record lists a doubt.", "r²SCAN+rVV10": 1.97, "RPBE": -0.7, "rev-vdW-DF2": 1.44}, {"member": "14.4 per nm², or 3/4 for each (1×1) cell of the unreconstructed face", "note": "Bonds cut: 1 Ni–Ni and 5 Ni–Cl. It had 2 of its 2 ligands already. Its own record lists a doubt.", "r²SCAN+rVV10": 2.12, "RPBE": -0.06, "rev-vdW-DF2": 1.69}], "agreement": {"margin": 0.03, "all methods": {"on_each_member's_sign": {"agree": 2, "disagree": 2}, "on_each_pair's_order": {"agree": 5, "disagree": 0, "too_close_to_tell": 1}}, "RPBE against r²SCAN+rVV10": {"on_each_member's_sign": {"agree": 2, "disagree": 2}, "on_each_pair's_order": {"agree": 5, "disagree": 0, "too_close_to_tell": 1}, "mean_difference": -2.29, "mean_absolute_difference_as_percent_of_the_mean_size": 60.8, "mean_absolute_difference_in_changes_between_members_as_percent_of_their_mean_size": 12.4}, "rev-vdW-DF2 against r²SCAN+rVV10": {"on_each_member's_sign": {"agree": 4, "disagree": 0}, "on_each_pair's_order": {"agree": 6, "disagree": 0}, "mean_difference": -0.468, "mean_absolute_difference_as_percent_of_the_mean_size": 12.4, "mean_absolute_difference_in_changes_between_members_as_percent_of_their_mean_size": 2.4}}}]}